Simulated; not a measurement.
{"formula": "BaAu2GeSe2S2", "space_group": "C2", "property": "orbital make-up of the electronic states", "method": {"name": "r²SCAN+rVV10, with Löwdin's projections of the states", "program": "our DFT code", "known_error": "In our tests on 61 crystals, our DFT code and VASP agreed within 0.05 eV on a centre and 1 point on a share nine times in ten, but another choice of orbitals often changes a share by 10 to 60% of itself, and typically moves a centre by 0.1 eV, or by 0.3 for an early metal's d and 0.7 for a metal's p."}, "notes": ["Our DFT code projects the states on free atoms' orbitals, made orthogonal by Löwdin's method, and our own script averages over energy, so counts and shares are approximate.", "A shell's centre is the mean energy of the middle 80% of its filled states, over all its element's atoms, and its marks are the means around their 10% and 90% points. Its count includes its share of the bonds, so a formally empty shell has one too.", "Energies are from the valence-band top, and states are counted down to −12 eV, or −17 for Ba 5p, Ge 4s, Ge 4p, Se 4p and S 3p. A shell may have gaps between its marks, so its centre is a mean and needn't be a level. Weight in a distant band can pull a mark far out, and the centre too.", "The shares of the highest filled and the lowest empty state are means over any states that are degenerate with them. Those within 0.3 eV can differ, since a flatter band nearby can outweigh that state.", "The rest of the states lies in shells that aren't named, such as most elements' outer s, or in no orbital, as between the atoms. At the lowest empty state it is so large that the named shells are a poor description. Most metals' empty p shells aren't projected on, so their neighbours' counts and shares take in part of that weight.", "The empty d shell of Ba is projected on for the shares, and not for the counts.", "The d shell of Ba is wide enough to take in part of the neighbours' states, so its weight in the filled states can be too high.", "These states are calculated without spin–orbit coupling, which would split Au 5d, Ba 5p and Se 4p."], "caution": "The crystal's structure or ground state is in some doubt; see the notes after the results.", "values": {"filled_shells": {"Ba 5p": {"electrons_per_atom": 6.0, "centre_eV": -13.5, "lower_mark_eV": -14.1, "upper_mark_eV": -13.0}, "Au 5d": {"electrons_per_atom": 9.6, "centre_eV": -3.66, "lower_mark_eV": -5.4, "upper_mark_eV": -1.9}, "Ge 4s": {"electrons_per_atom": 1.3, "centre_eV": -10.63, "lower_mark_eV": -15.1, "upper_mark_eV": -6.7}, "Ge 4p": {"electrons_per_atom": 2.2, "centre_eV": null, "lower_mark_eV": null, "upper_mark_eV": -2.8}, "Se 4p": {"electrons_per_atom": 4.7, "centre_eV": -3.35, "lower_mark_eV": -6.3, "upper_mark_eV": -1.4}, "S 3p": {"electrons_per_atom": 4.8, "centre_eV": -3.67, "lower_mark_eV": -6.6, "upper_mark_eV": -1.6}}, "shares_within_0.3_eV_of_the_valence_band_top_percent": {"Au 5d": 28, "Se 4p": 23, "S 3p": 17, "Ge 4p": 2, "Ba 5d": 1, "the rest": 29}, "shares_within_0.3_eV_of_the_conduction_band_bottom_percent": {"Ba 5d": 23, "Ge 4s": 20, "Se 4p": 16, "S 3p": 15, "Au 5d": 5, "Ge 4p": 1, "the rest": 21}, "shares_of_the_highest_filled_state_percent": {"Au 5d": 26, "Se 4p": 22, "S 3p": 16, "Ge 4p": 1, "the rest": 33}, "shares_of_the_lowest_empty_state_percent": {"Ba 5d": 27, "Se 4p": 8, "Ge 4s": 8, "S 3p": 7, "Au 5d": 6, "the rest": 44}}, "structure": {"cell": {"a": 11.365, "b": 6.527, "c": 7.835, "beta": 134.06}, "sites": [["Ba", "2a", 0, 0, 0], ["Au", "4c", 0.1785, 0.01, 0.669], ["Ge", "2b", 0, 0.4956, 0.5], ["Se", "4c", 0.1701, 0.7068, 0.8442], ["S", "4c", 0.1604, 0.3089, 0.489]], "relaxed_in": "r²SCAN+rVV10", "starting_structure": "a calculated one from the Open Quantum Materials Database"}, "ground_state": {"method": "r²SCAN+rVV10", "program": "our DFT code", "energy_above_hull_meV_per_atom": 31, "magnetic_order": "none"}, "notes_on_the_results": {"notes": ["Part of Ge 4p lies far down, among the s bands, which pull its lower mark down to −14.0 eV, and can pull its centre too, which comes out at −6.93 eV, so neither is given as a value.", "The highest energy at which Ba 5p holds most of the states is −12.83 eV, and the next band begins 3.85 eV above that.", "The remaining notes are on the crystal's structure and ground state.", "At its size, the gap in r²SCAN+rVV10 is typically 20 to 40% too narrow, by our tests, and can be under half the real one."]}, "run_times": {"this_property": ["Our DFT code, r²SCAN+rVV10 single point with density of states, 2 runs (8 atoms, 6×6×6 k-mesh, 11×11×11 k-mesh for the density of states): 58 to 66 s each on 16 vCPUs (AMD EPYC).", "Of these, the runs added for the analysis of the shells (methods run: r²SCAN+rVV10) used 15 vCPU-minutes.", "Of these, the runs added for the analysis of the band edges (methods run: r²SCAN+rVV10) used 18 vCPU-minutes.", "A calculation may also rest on runs that weren't added for it."]}}